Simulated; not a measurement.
{"formula": "C11H13BrO3", "space_group": "C2", "property": "refractive index and optical absorption", "method": {"name": "r²SCAN+rVV10 by independent particles, moved to HSE06's gap, without excitons, local fields, phonons or spin–orbit coupling", "program": "dft", "known_error": "In our tests on three crystals of molecules or rare-gas atoms the refractive index was 6 to 9% too high, partly because their relaxed cells are denser than the measured ones."}, "notes": ["Local fields, which are strong in a molecule or a molecular ion, would lower the index most along its bonds, and can halve the birefringence, though they hardly changed a carbonate's.", "The onsets rest on HSE06's gap, which is too narrow in such crystals, and leave out excitons, which lower a real edge and so take back much of that error, or reverse it. In our two tests, that gap lay 0.3 and 0.4 eV above the measured edge of absorption.", "Coordinates of k are in the reciprocal axes of the conventional cell.", "The remaining notes are on the crystal's structure and ground state.", "In a crystal of molecules, the gap in r²SCAN+rVV10 was typically 35 to 45% narrower than by G₀W₀ in our tests."], "values": {"refractive_index_at_long_wavelengths": 1.7, "electronic_permittivity": 2.87, "refractive_index_at_589_nm": 1.73, "refractive_index_at_589_nm_by_polarisation": {"at 43° from a": 1.58, "along b": 1.73, "at 10° from c": 1.86}, "birefringence_at_long_wavelengths": 0.247, "birefringence_at_589_nm": 0.277, "abbe_number": 30, "onset_of_direct_absorption_at_1_per_μm_eV": 5.07, "onset_above_band_gap_eV": 0.01, "onset_of_direct_absorption_at_10_per_μm_eV": 5.16, "direct_absorption_at_589_nm_per_μm": 0, "efficiency_of_an_ideal_solar_cell_0.5_μm_thick_by_direct_absorption_percent": 0.0}, "structure": {"cell": {"a": 18.807, "b": 5.627, "c": 12.16, "beta": 122.1}, "sites": [["C", "4c", 0.064, 0.0006, 0.4136], ["C", "4c", 0.0796, 0.3658, 0.17], ["C", "4c", 0.0928, 0.7435, 0.4287], ["C", "4c", 0.1032, 0.67, 0.3189], ["C", "4c", 0.1227, 0.612, 0.811], ["C", "4c", 0.1341, 0.5723, 0.7087], ["C", "4c", 0.1479, 0.8282, 0.8757], ["C", "4c", 0.1711, 0.7442, 0.6722], ["C", "4c", 0.1784, 0.7031, 0.5558], ["C", "4c", 0.1867, 0, 0.8438], ["C", "4c", 0.1983, 0.9563, 0.7417], ["H", "4c", 0.0039, 0.0266, 0.3227], ["H", "4c", 0.0381, 0.213, 0.1304], ["H", "4c", 0.0475, 0.6229, 0.4296], ["H", "4c", 0.0665, 0.4951, 0.095], ["H", "4c", 0.0565, 0.0498, 0.4936], ["H", "4c", 0.0932, 0.4789, 0.8381], ["H", "4c", 0.11, 0.1206, 0.4153], ["H", "4c", 0.1143, 0.4049, 0.6566], ["H", "4c", 0.1449, 0.3094, 0.2177], ["H", "4c", 0.2073, 0.1657, 0.8969], ["H", "4c", 0.2234, 0.8303, 0.5577], ["H", "4c", 0.2285, 0.0905, 0.716], ["H", "4c", 0.2599, 0.4373, 0.6167], ["O", "4c", 0.0644, 0.4669, 0.2645], ["O", "4c", 0.1436, 0.78, 0.2836], ["O", "4c", 0.2016, 0.4665, 0.5487], ["Br", "4c", 0.1281, 0.8903, 0.0112]], "relaxed_in": "r²SCAN+rVV10", "starting_structure": "a measured one from the Crystallography Open Database"}, "ground_state": {"method": "r²SCAN+rVV10", "program": "dft", "energy_above_hull_meV_per_atom": 188, "magnetic_order": "none"}, "notes_on_the_results": {"notes": ["Every transition is moved up by 0.84 eV, which makes the least direct gap 5.06 eV, as in HSE06. That is also its band gap.", "The transition across r²SCAN+rVV10's least direct gap, at the zone-boundary point k = (0, 0, 0.5), is weak: its Kane energy 2|p|²/m is 0.38 eV, as a mean over polarisations. The first transition at that point whose mean Kane energy is 1 eV or more lies 0.29 eV higher. But absorption is strong just above that gap, so the transition across the least direct gap doesn't describe the edge.", "Some polarisation reaches 1 per μm at 5.06 eV, and at 5.24 eV all of them do, a spread of 0.18 eV. The first polarisation lies along b and the last at 48° from a, 90° apart.", "Up to 12 eV, the mean ε₂, smoothed by 0.1 eV, has peaks of 3.5 at 5.4 eV, 1.2 at 7.7 eV, 2.2 at 9.1 eV and 2.4 at 10.5 eV.", "The remaining notes are on the crystal's structure and ground state.", "Its volume ends 8% smaller than in the measured structure from which it began. The calculation leaves out thermal and zero-point expansion."]}, "run_times": {"this_property": ["HSE06 single point with band energies (56 atoms, 16 k-points, bands at 4 k-points): 68 s on 16 vCPUs (Intel Xeon).", "r²SCAN+rVV10 single point with independent-particle optics (56 atoms, 36 k-points, 216 bands, k·p interpolation between the k-points): 33 s on 16 vCPUs (AMD EPYC).", "r²SCAN+rVV10 single point with independent-particle optics (56 atoms, 36 k-points, 1 k-point for the optics, 84 empty bands): 65 s on 16 vCPUs (Intel Xeon).", "Together these used 44 vCPU-minutes."]}}